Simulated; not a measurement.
{"formula": "SrPd2Sb2", "space_group": "P4/nmm", "property": "surface energy and work function", "of": {"face": "(1 0 1)", "termination": "half a plane of Sr, with half a plane of Sr at 0.08 Å and PdSb at 1.11 Å beneath it as cut"}, "method": {"name": "r²SCAN on a slab", "program": "dft", "known_error": "In our r²SCAN tests, work functions were 0.2 eV too low on average and up to 0.7 (37 faces of 16 crystals), and five elements' mean surface energies within 21% of measurement; compounds' are untested."}, "notes": ["The surface stress is rough: in our test on one face of a metal, it went from 0.8 to 1.9 N/m with the mesh and the thickness.", "The cut shares one plane's atoms unevenly between the two sides, and a face that ends in a whole plane can have very different values.", "The cut breaks 14.6 Sr–Pd (3.49 to 3.59 Å), 14.6 Sr–Sb (3.52 to 3.64 Å), 7.3 Pd–Sb (2.70 to 2.71 Å) and 3.7 Pd–Pd (3.30 Å) bonds per nm², for the two new faces together.", "The slab is bare and stoichiometric. A learned potential (PET-OMat) chose its cut and starting positions, from which r²SCAN relaxed it. A reconstruction may have been missed, and no other thickness was tried.", "The values leave out spin–orbit coupling."], "values": {"surface_energy_J_per_m2": 0.75, "work_function_eV": 2.98, "tensile_surface_stress_averaged_over_directions_N_per_m": 0.9, "outer_atoms_move_out_from_slab_middle_A": {"Sr": -0.34}}, "structure": {"origin_choice": 2, "cell": {"a": 4.667, "c": 10.771}, "sites": [["Sr", "2c", 0.25, 0.25, 0.2407], ["Pd", "2a", 0.75, 0.25, 0], ["Pd", "2c", 0.25, 0.25, 0.6279], ["Sb", "2b", 0.75, 0.25, 0.5], ["Sb", "2c", 0.25, 0.25, 0.8735]], "relaxed_in": "r²SCAN", "starting_structure": "a calculated one from the Materials Project", "slab": {"atoms": 60, "thickness_A": 12.8, "surface_cell": {"a": 9.33, "b": 11.74, "gamma": 90.0}}}, "ground_state": {"method": "r²SCAN", "program": "dft", "energy_above_hull_meV_per_atom": 0, "magnetic_order": "none"}, "notes_on_the_results": {"notes": ["Another cut of this face gives 0.8 J/m², as the mean of its two sides.", "Another cut of this face gives 0.74 J/m²."]}, "run_times": {"this_property": ["The learned potential PET-OMat, first guess at the structure, which DFT may not use (10 atoms): 8 s on 4 vCPUs (Intel Xeon).", "The learned potential PET-OMat, screening and relaxations of candidate slabs, 4 runs (at most 112 atoms): from 31 s (1 face) to 4.1 min (13 faces) on 16 vCPUs, summing to 6.2 min.", "r²SCAN relaxation in a fixed cell, 6 runs (cell with vacuum): from 12 s (10 atoms, 64 k-points, 4 steps) to 3.9 min (30 atoms, 32 k-points, 5 steps) on 16 vCPUs, summing to 10 min.", "r²SCAN single point, 10 runs: from 17 s (10 atoms, 1,008 k-points) to 2.3 min (60 atoms, 30 k-points, cell with vacuum) on 16 vCPUs, summing to 9.3 min.", "r²SCAN single point (10 atoms, 144 k-points, cell with vacuum): 33 s on 4 vCPUs (AMD EPYC).", "Together these used 6.9 vCPU-hours.", "These runs were for 6 cuts of its faces together."]}}